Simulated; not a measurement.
{"formula": "Ce2Zn6Ge3", "space_group": "P-62m", "property": "a calculation that gave no result", "of": {"calculation": "small strains"}, "method": {"name": "small strains, for the crystal as relaxed in r²SCAN", "program": "The DFT code for the ground state"}, "notes": ["The remaining notes are on the crystal's structure and ground state.", "r²SCAN leaves the 4f electron of trivalent Ce at the Fermi level, which can make an insulator a metal. A partly filled 4f shell has several states in r²SCAN, and a calculation can end in one that is up to 0.1 eV per atom above the lowest.", "r²SCAN can give a metal moments that are too large, or that the real one lacks, and can choose the wrong order."], "caution": "The crystal's structure or ground state is in some doubt; see the notes after the results.", "structure": {"cell": {"a": 7.628, "c": 4.102}, "sites": [["Ce", "2c", "1/3", "2/3", 0], ["Zn", "3f", 0.1884, 0, 0], ["Zn", "3g", 0.7127, 0, 0.5], ["Ge", "3g", 0.3802, 0, 0.5]], "relaxed_in": "r²SCAN", "starting_structure": "a measured one from the Crystallography Open Database"}, "ground_state": {"method": "r²SCAN", "program": "dft", "energy_above_hull_meV_per_atom": 0, "magnetic_order": "antiferromagnetic", "kind_of_order_is_decided_in_this_method": false}, "notes_on_the_results": {"notes": ["A strained cell's electrons did not reach self-consistency.", "The remaining notes are on the crystal's structure and ground state.", "The magnetic order is undecided, since the states that were compared may fill their orbitals differently.", "In its magnetic order, a distortion strains the crystal by up to 0.2%, which is averaged out in the structure that is given."]}, "run_times": {"this_calculation": ["r²SCAN relaxation in a fixed cell for the elastic constants, with its SCF unconverged, 4 runs (22 atoms, 8×8×8 k-mesh, spin-polarised): 26 to 47 min each on 16 vCPUs (AMD EPYC), summing to 2.4 h."]}}